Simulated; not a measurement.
{"property": "binding of a point defect to a dislocation", "host": "Si", "host_structure": "diamond-cubic", "dislocation": "perfect screw dislocation", "burgers_vector": "1/2⟨110⟩, 3.85 Å long", "line": "⟨110⟩", "form": "glide set, reconstructed with a double period, which in r²SCAN lies 0.08 eV/Å above the lowest form found", "defect": "interstitial Pd", "series": ["Interstitials at the perfect screw dislocation (glide set) in Si, by defect", "Interstitial Pd at the dislocations of Si, by dislocation", "Interstitial Pd at the perfect screw dislocation (glide set) in diamond-cubic elements, by host"], "definition": "The defect's energy in the perfect crystal less that at its best place found at the core, each over the same cell without it, so that a positive value means attraction. The defect is defined by the atoms added and removed, and may take any shape. The main value has the Fermi level at the middle of each method's own gap, and on each side the charge that HSE06 makes stable there, among those found. The cores' own bands keep their filling.", "cell": "A periodic cell of 576 atoms, 15.4 Å long along the line, has two straight dislocations of opposite sign. Each lies 19 Å from the nearest other, and the cell was strained to cancel its mean stress, except along the line. They were begun undissociated, and the cell is too small for widely split partials. One dislocation takes the defect.", "method": "Plane-wave PAW DFT in our DFT code, at 0 K, with no vibrations or spin–orbit coupling. Every run has a cutoff of 330 eV (the middle of its fade, and below the program's default for many elements) and Gaussian smearing of 0.01 eV. r²SCAN relaxed the structures, at its own lattice. The values in HSE06 and a dielectric-dependent r²SCAN hybrid (8.5% exact exchange, which is 1/ε∞ in r²SCAN) are single points on those. Each supercell's energy follows our DFT code's search for lower electronic states, magnetic ones included. The reference is a perfect supercell of 576 atoms with the same length along the line. Forces are under 0.02 eV/Å, at the k-point (¼, ¼, ¼). Charged cells have Kumagai and Oba's correction, with r²SCAN's static permittivity (a mean of 11.7), and the two cells are aligned by the potential at the atoms farthest from the cores. A charge counts only where our own test finds its carriers bound to the defect, and not spread through the cell or along a core. A carrier that only a hybrid's own relaxation would trap is missed.", "search": "At the core the learned potential PET-MAD made 96 relaxations, from unlike hollows and other places and from random leaps. At each charge of the main search another learned potential relaxed 76 starts. In 24 more in all, the interstitial had changed places with a near atom. DFT relaxed 4 structures: the lowest of those. The perfect crystal was searched likewise, with 5 in DFT.", "known_errors": "This kind of calculation missed its small check against measurements. In Si, r²SCAN binds neutral O 44% and neutral B 90% more strongly than measured, and neutral Au 53% more weakly, though measurements average over sites. A weaker check of sites, mostly against images of nitride alloys, passed with 9 of 10: in eight cases in GaN, AlN and diamond (four from one experiment) r²SCAN puts the solute on the observed side of the core, as its size alone would, and in GaN it picks the dislocation that gathers more Al, but not the one that gathers more Mg. Binding energies in other hosts, and the charge levels, are unchecked. In 15 repeats, a cell with 1.8 times the atoms changed r²SCAN's binding by 0.025 eV (3%) on average, and by up to 0.08 eV (20%) for a charged dopant in GaAs. In 5, a longer line changed it by 0.016 eV (1%) on average. In 29 random cases, two searches from different seeds, one twice as wide and neither with exchanges of atoms, gave main values within 0.05 eV in 25. For a vacancy and an interstitial in SiC they differed by 0.6 and 0.7 eV (19 and 66%). In 6 cases the energy at some charge differed by over 0.1 eV, so the other charges and the levels are less sure. On 67 bindings in 14 semiconductors, r²SCAN in VASP differed by 0.024 eV (2%) on average, and at most by 0.18 eV (43%), for Cu in InP. That leaves out five in which VASP ended in another spin state, and those in which it gave no value. In 58 tests of r²SCAN, PBEsol and RPBE on small cells, these settings gave forces within 0.5% of those at 600 eV with the default cores.", "charge": {"at_the_core": 0, "in_the_perfect_crystal": 0}, "binding_energy_eV": {"r²SCAN": 1.14, "HSE06": 1.14, "dielectric-dependent r²SCAN hybrid": 1.16}, "agreement": "All find attraction. They span 0.02 eV, or 2% of their mean size.", "by_charge": {"+2": {"r²SCAN at the core": "not calculated", "r²SCAN in the perfect crystal": "leaves holes in a band"}, "0": {"r²SCAN at the core": "6 Si at 2.36–2.81 Å, 0.0 μB", "r²SCAN in the perfect crystal": "10 Si at 2.46–2.76 Å, 0.0 μB", "binding_eV": {"r²SCAN": 1.14, "HSE06": 1.14}}, "−2": {"r²SCAN at the core": "not calculated", "r²SCAN in the perfect crystal": "leaves electrons in a band"}}, "charge_levels": {"about": "Transitions between the charges that count, in eV above the perfect crystal's valence edge, so with no shallow, hydrogen-like ones. HSE06 has only the charges that r²SCAN makes stable in or near its gap, at the core or in the crystal. The core's are given only within the window in which the clean core stays neutral, as judged by the clean array's bands and by opening a bond to trap two carriers.", "r²SCAN": {"crystal's_gap": 0.77, "in_the_perfect_crystal": "none found", "window": [0.21, 0.57], "at_the_core": "none found", "binding_eV_with_the_Fermi_level_at_the_window's_ends": [1.14, 1.14]}, "HSE06": {"crystal's_gap": 1.15, "in_the_perfect_crystal": "none found", "window": [0.22, 0.95], "at_the_core": "none found", "binding_eV_with_the_Fermi_level_at_the_window's_ends": [1.14, 1.14]}}, "by_place": {"about": "r²SCAN's binding at each unlike place that it relaxed, with the charge 0 there and in the perfect crystal.", "columns": ["x from the core's middle (Å)", "y", "the clean site's volume (% over the crystal's)", "nearest atoms", "binding (eV)"], "rows": [[-0.7, 0.4, 4.7, "6 Si at 2.36–2.81 Å", 1.14], [3.7, 2.3, 1.0, "8 Si at 2.35–2.80 Å", 0.42], [-2.8, 2.1, 0.5, "9 Si at 2.39–2.82 Å", 0.23]]}, "structures_in_r²SCAN": {"about": "Of the main states. Atoms are given in Å from the guest, with z along the line, and at the core y normal to {111}. The crystal's nearest neighbours are 2.36 Å apart. An interstitial's clean site is the six nearest atoms of the clean cell. A Löwdin charge depends on its basis, and suits only a comparison of the two places.", "clean_core": {"period_ang": 7.7, "in_7.70_ang_of_line": {"rings_of_3_4_5_or_7_atoms": {"5": 4, "7": 8}, "atoms_without_their_four_usual_neighbours": {}}, "shortest_and_longest_bonds_ang": {"Si–Si": [2.29, 2.52]}, "least_and_greatest_bond_angle_deg": [92, 126]}, "at_the_core": {"ang_from_the_core's_middle": 0.8, "clean_site's_Voronoi_volume_percent_over_the_crystal's": 4.7, "electron's_potential_energy_at_the_clean_site_over_the_far_atoms'_eV": -0.14, "nearest_atoms": "6 Si at 2.36–2.81 Å", "host_atoms_that_moved_over_0.3_bonds": 0, "Lowdin_charge_e": 0.34, "moment_added_to_the_cell_muB": 0.0, "atoms": ["Pd 0.00 0.00 0.00", "Si 1.49 -1.03 1.52", "Si 1.50 -1.00 -1.54", "Si -2.03 -0.78 -1.68", "Si 0.06 2.22 1.64", "Si -0.11 0.05 2.78", "Si -0.05 0.14 -2.80", "Si -3.15 0.00 0.27", "Si -1.06 3.03 -0.30", "Si -2.21 -0.83 2.34", "Si 0.04 2.42 -2.37", "Si -2.01 -3.11 -1.04", "Si 2.24 3.02 1.02", "Si 1.38 -3.34 1.53", "Si 3.62 -0.09 -1.56", "Si -3.30 2.34 -0.03", "Si -0.87 -3.94 1.00", "Si 1.35 -3.25 -2.24", "Si 3.54 -0.10 2.21", "Si 3.41 2.23 -1.03"]}, "in_the_perfect_crystal": {"nearest_atoms": "10 Si at 2.46–2.76 Å", "host_atoms_that_moved_over_0.3_bonds": 0, "Lowdin_charge_e": 0.43, "moment_added_to_the_cell_muB": 0.0, "relaxation_volume_from_the_cell's_pressure_ang3": 7.8, "atoms": ["Pd 0.00 0.00 0.00", "Si -2.31 -0.83 0.00", "Si 0.01 2.46 0.00", "Si 1.17 -0.82 2.00", "Si 1.17 -0.82 -2.00", "Si -2.23 1.58 0.00", "Si -1.11 -1.59 1.94", "Si 1.13 1.58 1.94", "Si -1.11 -1.59 -1.94", "Si 1.13 1.58 -1.94", "Si 2.25 -1.59 0.00"]}}, "run_times": ["r²SCAN relaxation of the host alone in the dipole's cell, with a search for lower electronic states, in our DFT code (576 atoms): 301 s on 32 vCPUs (AMD EPYC).", "a search of a defect's sites and shapes, with the learned potential PET-MAD, 2 runs (576 atoms): 228 to 559 s each on 16 vCPUs (AMD EPYC).", "r²SCAN relaxation of the defect in the dipole's cell, with a search for lower electronic states, in our DFT code, 4 runs (577 atoms): 35 to 39 s each on one H100.", "relaxations with a learned potential, and not DFT, 8 runs (577 atoms): 5 to 17 s each on one shared H100.", "HSE06 single point of the defect in the dipole's cell, with a search for lower electronic states, in our DFT code (577 atoms): 55 s on one H100.", "HSE06 single point of the host alone in the dipole's cell, with a search for lower electronic states, in our DFT code (576 atoms): 44 s on one H200.", "r²SCAN relaxation of carriers that the clean core traps, in the dipole's cell, with a search for lower electronic states, in our DFT code, 2 runs (576 atoms): 362 to 719 s each on 32 vCPUs (AMD EPYC).", "dielectric-dependent r²SCAN hybrid single point of the defect in the dipole's cell, with a search for lower electronic states, in our DFT code (577 atoms): 67 s on one H100.", "dielectric-dependent r²SCAN hybrid single point of the host alone in the dipole's cell, with a search for lower electronic states, in our DFT code (576 atoms): 59 s on one H200.", "r²SCAN relaxation of the host alone in the perfect supercell, with a search for lower electronic states, in our DFT code (576 atoms): 321 s on 32 vCPUs (AMD EPYC).", "r²SCAN relaxation of the defect in the perfect supercell, with a search for lower electronic states, in our DFT code, 5 runs (577 atoms): 36 to 53 s each on one H100.", "HSE06 single point of the defect in the perfect supercell, with a search for lower electronic states, in our DFT code (577 atoms): 53 s on one H100.", "HSE06 single point of the host alone in the perfect supercell, with a search for lower electronic states, in our DFT code (576 atoms): 47 s on one H100.", "dielectric-dependent r²SCAN hybrid single point of the defect in the perfect supercell, with a search for lower electronic states, in our DFT code (577 atoms): 66 s on one H100.", "dielectric-dependent r²SCAN hybrid single point of the host alone in the perfect supercell, with a search for lower electronic states, in our DFT code (576 atoms): 56 s on one H200."]}